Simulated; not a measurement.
{"formula": "EuAu2In4", "space_group": "Pnma", "property": "plasma frequency and Fermi velocity", "method": {"name": "r²SCAN", "program": "The DFT code and BoltzTraP2 26.3.1", "known_error": "In our tests on 28 metals, its plasma frequencies missed the measured ones by 13% in the median and were mostly too high, most of all in the magnets Fe and FeSn, at 1.7 and 2.6 times the measured."}, "notes": ["These are the figures of the magnetic order that is given, and can change much with that order.", "The remaining notes are on the crystal's structure and ground state.", "r²SCAN puts Eu's filled 4f levels too high, which narrows the gap of a compound of divalent Eu or closes it, and its volume can be 5% too small.", "r²SCAN can choose the wrong magnetic order in a metal."], "caution": "Some of these results are doubtful; see the notes after them.", "values": {"plasma_frequency_eV": null, "rms_fermi_velocity_1e5_m_per_s": null, "resistivity_times_mean_free_path_1e-16_ohm_m2": null}, "structure": {"cell": {"a": 18.598, "b": 4.641, "c": 7.574}, "sites": [["Eu", "4c", 0.1429, 0.25, 0.033], ["Au", "4c", 0.2168, 0.25, 0.5396], ["Au", "4c", 0.4611, 0.25, 0.748], ["In", "4c", 0.0658, 0.25, 0.4827], ["In", "4c", 0.3114, 0.25, 0.2413], ["In", "4c", 0.3141, 0.25, 0.8338], ["In", "4c", 0.4649, 0.25, 0.3628]], "relaxed_in": "r²SCAN", "starting_structure": "a measured one from the Crystallography Open Database"}, "ground_state": {"method": "r²SCAN", "program": "dft", "energy_above_hull_meV_per_atom": 0, "magnetic_order": "antiferromagnetic", "kind_of_order_is_decided_in_this_method": false}, "notes_on_the_results": {"notes": ["The sums over the Fermi surface are at 300 K, without spin–orbit coupling. The plasma frequency is Drude's, unscreened. All electrons are taken to have one mean free path λ, which isn't calculated. Correlations that make electrons heavier are left out. The figures below failed a check, so they are only a guide, and aren't given as values.", "The plasma frequency is 3.24 eV along b, 2.65 along c and 1.86 along a, with a root mean square of 2.64. The root-mean-square velocity is 3.83 × 10⁵ m/s. On their own k-mesh, these sums have 0.42 states per eV and atom at the Fermi level.", "The resistivity times λ is 23.2 × 10⁻¹⁶ Ω m² along b, 29.0 along c and 54.0 along a, with a harmonic mean of 31.2.", "These figures aren't settled: between the two densest k-meshes that were used, the lowest, the middle and the highest plasma frequency differ by 0.14, 0.20 and 0.39 eV, and their root mean square by 10%.", "These figures fail our check of the slopes at some points, where the interpolated ones are about 15% too shallow.", "The remaining notes are on the crystal's structure and ground state.", "The magnetic order is undecided, since the lowest states are too close to rank with confidence."]}, "run_times": {"this_property": ["r²SCAN single point with band energies, 17 runs (56 atoms, 80 k-points, spin-polarised): from 2.7 min (bands at 21 k-points) to 14 min (bands at 223 k-points) on 16 vCPUs, summing to 3.1 h.", "BoltzTraP2, band interpolation and Boltzmann transport, 5 runs (56 atoms): from 5 s (76 bands, 21 irreducible k-points) to 16 s (78 bands, 891 irreducible k-points) on 4 vCPUs (Intel Xeon), summing to 44 s.", "Together these used 50 vCPU-hours."]}}